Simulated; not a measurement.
{"formula": "NaScTe2", "space_group": "R-3m", "property": "effective masses", "method": {"name": "r²SCAN+rVV10 without spin–orbit coupling or phonons, as the bare bands' conductivity masses, averaged over each edge's carriers at 300 K", "program": "The DFT code and BoltzTraP2 26.3.1", "known_error": "In our tests against HSE06 with spin–orbit coupling, r²SCAN's mean masses were 8% off for the electrons of 12 semiconductors and 13% off for the holes of nine, which were mostly too light."}, "notes": ["A carrier's mass is the harmonic mean over directions.", "The distance to the next band is the least at one k-point, among the states within 0.1 eV of the edge.", "Spin–orbit coupling on its heavy atoms can change the masses markedly.", "Spin–orbit coupling splits a degenerate valence top, and can make the holes' density-of-states mass lighter.", "Coordinates of k are in the reciprocal axes of the conventional cell.", "The remaining notes are on the crystal's structure and ground state.", "Without spin–orbit coupling, a narrow gap in r²SCAN+rVV10 of a compound of Sb, Te, Hg or Tl can be too wide as well as too narrow.", "With spin–orbit coupling a gap in r²SCAN+rVV10 is usually too narrow, so it needn't be nearer the real one than the gap without."], "values": {"electron_mass_mₑ": 0.65, "electron_masses_by_direction_mₑ": {"in the ab plane": 0.55, "along c": 1.1}, "electron_density_of_states_mass_mₑ": 1.9, "effective_density_of_conduction_states_at_300_K_per_cm3": 6.7e+19, "conduction_bottom_at": "zone-boundary point k = (0, 0.5, 1)", "distance_to_the_next_conduction_band_eV": 1.13, "hole_mass_mₑ": 0.41, "hole_masses_by_direction_mₑ": {"in the ab plane": 0.29, "along c": 3.1}, "hole_density_of_states_mass_mₑ": 0.96, "effective_density_of_valence_states_at_300_K_per_cm3": 2.4e+19, "valence_top_at": "Γ", "distance_to_the_next_valence_band_eV": 0.0}, "structure": {"cell": {"a": 4.213, "c": 22.2}, "sites": [["Na", "3a", 0, 0, 0], ["Sc", "3b", 0, 0, 0.5], ["Te", "6c", 0, 0, 0.241]], "relaxed_in": "r²SCAN+rVV10", "starting_structure": "a calculated one, made by putting other elements into a structure from the Materials Project or the Crystallography Open Database and relaxing it with the learned potential PET-OMat"}, "ground_state": {"method": "r²SCAN+rVV10", "program": "dft", "energy_above_hull_meV_per_atom": 0, "magnetic_order": "none"}, "notes_on_the_results": {"notes": ["Two bands meet at the valence top, to within 5 meV."]}, "run_times": {"this_property": ["r²SCAN+rVV10 single point with band energies, 6 runs (4 atoms, 242 k-points): from 13 s (bands at 58 k-points) to 25 s (bands at 244 k-points) on 4 vCPUs (Intel Xeon), summing to 2.0 min.", "BoltzTraP2, band interpolation and Boltzmann transport (4 atoms, 4 bands, 720 irreducible k-points): 32 s on 4 vCPUs (Intel Xeon).", "Together these used 10 vCPU-minutes."]}}